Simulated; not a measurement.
{"formula": "FrSb(PO4)2", "space_group": "P-3", "property": "Mössbauer parameters", "of": {"nucleus": "121Sb"}, "method": {"name": "r²SCAN", "program": "dft", "known_error": "In our tests its isomer shifts missed 16 measured ones by 0.5 mm/s on average, and its quadrupole couplings missed 83 measured ones of various elements, three of them Sb's, by 10% in the median."}, "notes": ["The parameters are for atoms at rest. Velocities are for the γ ray of 37.13 keV. The coupling is eQVzz, for the ground level's tabulated quadrupole moment Q of −543 mb (Stone, IAEA, INDC(NDS)-0833, 2021).", "The isomer shift is against InSb, from the density at the nucleus by a straight line that is fitted to the measured shifts of 16 sites. In our tests that line put InSb itself at +0.47 mm/s, and not at zero. How well it ranks similar crystals hasn't been tested.", "Spin–orbit coupling is left out, which can move the gradients at and beside Sb. In our tests it moved some heavy elements' by next to nothing, and Bi's in Bi₂Se₃ by over half.", "The remaining notes are on the crystal's structure and ground state.", "Nearly all the compounds of Fr from which the hull is built are copies of like elements' compounds, so a missing competing phase is likelier than usual.", "The gap in r²SCAN is typically 20 to 30% too narrow, by our tests."], "values": {"sites": {"Sb": {"isomer_shift_mm_per_s": 9.45, "quadrupole_coupling_mm_per_s": 0.04, "Vzz_1e21_V_per_m2": -0.099, "asymmetry": 0, "Vzz_axis": "along c"}}}, "structure": {"cell": {"a": 4.861, "c": 9.475}, "sites": [["Fr", "1a", 0, 0, 0], ["Sb", "1b", 0, 0, 0.5], ["P", "2d", "1/3", "2/3", 0.3168], ["O", "2d", "1/3", "2/3", 0.1607], ["O", "6g", 0.0563, 0.35, 0.3775]], "relaxed_in": "r²SCAN", "starting_structure": "a guess, made by putting other elements into another crystal's structure, with its cell estimated from like compounds, by learned potentials and a fit to DFT's volumes"}, "ground_state": {"method": "r²SCAN", "program": "dft", "energy_above_hull_meV_per_atom": 0, "magnetic_order": "none"}, "notes_on_the_results": {"notes": ["By Löwdin's projections, Sb's valence shell holds 0.92 s and 1.66 p electrons, of which the p orbital along the axis of Vzz holds 0.56 electrons, and the two across it 0.55 each on average. These counts move charge from anions to cations, so they compare only between sites with like neighbours, and to about 0.03 electron. In our tests an imbalance of under 0.2 electron followed the gradient poorly. In a few test crystals an s electron was worth about −19 mm/s of shift, and a p electron +1."]}, "run_times": {"this_property": ["r²SCAN single point with electric field gradients (12 atoms, 243 k-points): 28 s on 4 vCPUs (Intel Xeon).", "r²SCAN single point (12 atoms, 243 k-points): 31 s on 4 vCPUs (Intel Xeon).", "Together these used 3.9 vCPU-minutes."]}}